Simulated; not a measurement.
{"formula": "Ti2PdC", "space_group": "P6_3/mmc", "property": "orbital make-up of the electronic states", "method": {"name": "r²SCAN, with Löwdin's projections of the states", "program": "our DFT code", "known_error": "In our tests on 61 crystals, our DFT code and VASP agreed within 0.05 eV on a centre and 1 point on a share nine times in ten, but another choice of orbitals often changes a share by 10 to 60% of itself, and typically moves a centre by 0.1 eV, or by 0.3 for an early metal's d and 0.7 for a metal's p."}, "notes": ["Our DFT code projects the states on free atoms' orbitals, made orthogonal by Löwdin's method, and our own script averages over energy, so counts and shares are approximate.", "A shell's centre is the mean energy of the middle 80% of its filled states, over all its element's atoms, and its marks are the means around their 10% and 90% points. Its count includes its share of the bonds, so a formally empty shell has one too.", "Energies are from the Fermi level, and states are counted down to −12 eV, or −17 for Ti 3d and C 2p. A shell may have gaps between its marks, so its centre is a mean and needn't be a level. Weight in a distant band can pull a mark far out, and the centre too.", "Densities of states are of both spins, and are converged to about 5%, except beside narrow peaks and in dips. Those at the Fermi level are averaged over about 0.1 eV, so beside a steep edge they take in its tail.", "The rest of the states lies in shells that aren't named, such as most elements' outer s, or in no orbital, as between the atoms. Most metals' empty p shells aren't projected on, so their neighbours' counts and shares take in part of that weight."], "structure": {"cell": {"a": 3.018, "c": 13.258}, "sites": [["Ti", "4f", "1/3", "2/3", 0.5901], ["Pd", "2c", "1/3", "2/3", 0.25], ["C", "2a", 0, 0, 0]], "relaxed_in": "r²SCAN", "starting_structure": "a calculated one, made by putting other elements into a structure from the Materials Project or the Crystallography Open Database and relaxing it with the learned potential PET-OMat"}, "values": {"filled_shells": {"Ti 3d": {"electrons_per_atom": 2.8, "centre_eV": -2.6, "lower_mark_eV": -6.4, "upper_mark_eV": -0.3}, "Pd 4d": {"electrons_per_atom": 9.3, "centre_eV": -3.5, "lower_mark_eV": -4.6, "upper_mark_eV": -2.0}, "C 2p": {"electrons_per_atom": 3.3, "centre_eV": -3.65, "lower_mark_eV": -5.3, "upper_mark_eV": -2.4}}, "states_at_the_fermi_level_per_eV_per_atom": 0.84, "mean_states_per_eV_per_atom_in_ranges_from_the_fermi_level": {"−1.5 to 0 eV": 0.52, "−0.3 to 0 eV": 0.61, "0 to 0.3 eV": 0.85, "0 to 1.5 eV": 0.66}, "shares_at_the_fermi_level_percent": {"Ti 3d": 69, "Pd 4d": 8, "C 2p": 3, "the rest": 20}, "states_at_the_fermi_level_per_eV_per_atom_of_its_element": {"Ti 3d": 1.16, "Pd 4d": 0.27, "C 2p": 0.11}}, "ground_state": {"method": "r²SCAN", "program": "our DFT code", "energy_above_hull_meV_per_atom": 46, "magnetic_order": "none"}, "notes_on_the_results": {"notes": ["Within 1.5 eV of the Fermi level the density of states, per eV and atom and averaged over about 0.1 eV, is highest (0.86) at +0.05 eV. It stays above half of that from −0.97 to +0.62 eV. Within 1.5 eV of the Fermi level it is lowest (0.31) at −1.25 eV."]}, "run_times": {"this_property": ["Our DFT code, r²SCAN single point with density of states (8 atoms, 588 k-points, 3,125-point k-mesh for the density of states): 27 s on 4 vCPUs (AMD EPYC)."]}}